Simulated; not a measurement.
{"formula": "Pd9Pt2Zn", "space_group": "P4/mmm", "property": "plasma frequency and Fermi velocity", "method": {"name": "r²SCAN", "program": "The DFT code and BoltzTraP2 26.3.1", "known_error": "In our tests on 28 metals, its plasma frequencies missed the measured ones by 13% in the median and were mostly too high, most of all in the magnets Fe and FeSn, at 1.7 and 2.6 times the measured."}, "notes": ["BoltzTraP2 interpolated the bands from 5040 irreducible k-points. The sums over the Fermi surface are at 300 K, without spin–orbit coupling. The plasma frequency is Drude's, unscreened. All electrons are taken to have one mean free path λ, which isn't calculated. Correlations that make electrons heavier are left out.", "These are the figures of the magnetic order that is given, and can change much with that order."], "caution": "The crystal's structure or ground state is in some doubt; see the notes after the results.", "structure": {"cell": {"a": 3.891, "c": 11.769}, "sites": [["Pd", "1a", 0, 0, 0], ["Pd", "2e", 0, 0.5, 0.5], ["Pd", "2g", 0, 0, 0.3301], ["Pd", "4i", 0, 0.5, 0.1623], ["Pt", "2h", 0.5, 0.5, 0.3334], ["Zn", "1c", 0.5, 0.5, 0]], "relaxed_in": "r²SCAN", "starting_structure": "a calculated one from the Alexandria database"}, "values": {"plasma_frequency_eV": 4.95, "rms_fermi_velocity_1e5_m_per_s": 3.35, "resistivity_times_mean_free_path_1e-16_ohm_m2": 8.78, "lowest_plasma_frequency_eV": 4.28, "highest_plasma_frequency_eV": 5.25, "resistivity_times_mean_free_path_along_best_axis_1e-16_ohm_m2": 7.77, "resistivity_times_mean_free_path_along_worst_axis_1e-16_ohm_m2": 11.8, "spin_polarisation_of_current_percent": 15}, "ground_state": {"method": "r²SCAN", "program": "dft", "energy_above_hull_meV_per_atom": 13, "magnetic_order": "ferromagnetic", "kind_of_order_is_decided_in_this_method": false}, "notes_on_the_results": {"notes": ["The plasma frequency is 5.25 eV in the ab plane and 4.28 along c, with a root mean square of 4.95.", "The resistivity times λ is 7.77 × 10⁻¹⁶ Ω m² in the ab plane and 11.8 along c, with a harmonic mean of 8.78.", "The mean plasma frequency is 3.75 eV for the majority spin and 3.23 eV for the minority spin, which add in squares. In these sums the two spins have 0.41 and 0.83 states per eV and atom, with root-mean-square velocities of 4.43 and 2.67 × 10⁵ m/s. With one relaxation time, the current's spin polarisation is 15%, in favour of the majority spin.", "The remaining notes are on the crystal's structure and ground state.", "The magnetic order is undecided, since the lowest states are too close to rank with confidence. DFT often gives a metal weak moments that the real one lacks, so this one's may not be real.", "Spin–orbit coupling takes the ground state's largest spin moment from 0.42 to 0.18 μB."]}, "run_times": {"this_property": ["r²SCAN single point with band energies, 31 runs (12 atoms, 648 k-points, spin-polarised): from 22 s (bands at 56 k-points) to 74 s (bands at 360 k-points) on 16 vCPUs (AMD EPYC), summing to 23 min.", "BoltzTraP2, band interpolation and Boltzmann transport, 5 runs (12 atoms): from 12 s (27 bands, 56 irreducible k-points) to 49 s (28 bands, 1,836 irreducible k-points) on 4 vCPUs (AMD EPYC), summing to 1.9 min.", "BoltzTraP2, band interpolation and Boltzmann transport (12 atoms, 28 bands, 5,040 irreducible k-points): 2.7 min on 32 vCPUs (AMD EPYC).", "Together these used 7.7 vCPU-hours."]}}